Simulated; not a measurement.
{"formula": "CuAu5Zn6", "space_group": "Immm", "property": "plasma frequency and Fermi velocity", "method": {"name": "r²SCAN", "program": "The DFT code and BoltzTraP2 26.3.1", "known_error": "In our tests on 28 metals, its plasma frequencies missed the measured ones by 13% in the median and were mostly too high, most of all in the magnets Fe and FeSn, at 1.7 and 2.6 times the measured."}, "notes": ["BoltzTraP2 interpolated the bands from 9837 irreducible k-points. The sums over the Fermi surface are at 300 K, without spin–orbit coupling. The plasma frequency is Drude's, unscreened. All electrons are taken to have one mean free path λ, which isn't calculated. Correlations that make electrons heavier are left out."], "structure": {"cell": {"a": 4.317, "b": 6.487, "c": 12.985}, "sites": [["Cu", "2a", 0, 0, 0], ["Au", "2d", 0.5, 0, 0.5], ["Au", "4i", 0, 0, 0.33], ["Au", "4j", 0.5, 0, 0.1628], ["Zn", "4h", 0, 0.2558, 0.5], ["Zn", "8l", 0, 0.2456, 0.1619]], "relaxed_in": "r²SCAN", "starting_structure": "a calculated one from the Alexandria database"}, "values": {"plasma_frequency_eV": 8.25, "rms_fermi_velocity_1e5_m_per_s": 13.3, "resistivity_times_mean_free_path_1e-16_ohm_m2": 9.86, "lowest_plasma_frequency_eV": 7.92, "highest_plasma_frequency_eV": 8.57, "resistivity_times_mean_free_path_along_best_axis_1e-16_ohm_m2": 9.18, "resistivity_times_mean_free_path_along_worst_axis_1e-16_ohm_m2": 10.7}, "ground_state": {"method": "r²SCAN", "program": "dft", "energy_above_hull_meV_per_atom": 19, "magnetic_order": "none"}, "notes_on_the_results": {"notes": ["The plasma frequency is 8.57 eV along b, 8.25 along a and 7.92 along c, with a root mean square of 8.25. On their own k-mesh, these sums have 0.22 states per eV and atom at the Fermi level.", "The resistivity times λ is 9.18 × 10⁻¹⁶ Ω m² along b, 9.79 along a and 10.7 along c, with a harmonic mean of 9.86."]}, "run_times": {"this_property": ["r²SCAN single point with band energies, 24 runs (12 atoms, 243 k-points): from 12 s (bands at 77 k-points) to 49 s (bands at 983 k-points) on 16 vCPUs (AMD EPYC), summing to 11 min.", "BoltzTraP2, band interpolation and Boltzmann transport, 4 runs (12 atoms, 7 bands): from 10 s (77 irreducible k-points) to 18 s (1,178 irreducible k-points) on 4 vCPUs (AMD EPYC), summing to 50 s.", "BoltzTraP2, band interpolation and Boltzmann transport, 2 runs (12 atoms, 7 bands): 52 s (3,306 irreducible k-points) and 5.1 min (9,837 irreducible k-points) on 32 vCPUs (AMD EPYC).", "Together these used 6.1 vCPU-hours."]}}